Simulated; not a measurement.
{"material": "amorphous Hf₅₀Mg₅₀ oxynitride with 45% N", "family": "amorphous high-κ oxides", "design": {"base": "Hf", "second": "Mg", "second_percent": 50, "third": null, "third_percent": 0, "fourth": null, "fourth_percent": 0, "nitrogen": 45}, "nominal_atomic_percent": {"Hf": 22.48, "Mg": 22.48, "N": 24.77, "O": 30.28}, "method": "One cell of this glass, which learned potentials quenched from the melt and DFT then relaxed. One cell's values scatter about the glass's. Springs kept the hot anions from pairing. So fast a quench leaves more disorder than a real glass has, and the composition may really crystallise or unmix. VASP then calculated the cells in r²SCAN+rVV10 at one k-point, without spin. A cell counts as relaxed if no force is over 0.15 eV/Å. A learned potential proposes how the ions follow a strain or a field, and directions in which it slides are pinned. That can leave one cell's modulus a fifth too high. The moduli are Voigt's averages, an upper bound. Neighbours are counted within 1.32 times the cation's usual distance to its three nearest anions, and their means are over the cations. The mean bond length averages each kind of bond's median. The formation energy is from the elements' crystals and molecules, whose runs had their own cutoff and k-meshes, with no correction. The electrons' responses are plain r²SCAN's. The spectrum is of independent electrons on a finer mesh, with the empty bands raised by HSE06's shift. Tauc's line is fitted where α is 30,000 to 200,000 per cm, and no gap is given where it ends well below the cells' lowest transitions. The index is at 633 nm, from ε∞ in a finite field, with that spectrum's dispersion.", "check_against_measurements": {"summary": "Against measurements on dense films and bulk glasses of oxides and oxynitrides, this method's mean error, and its root-mean-square error in a change, were: density 1% low and 5% (45 cases); Young's modulus 18% low and 21% (29 cases); index 1% high and 3% (34 cases); dielectric constant κ 3% low and 37% (76 cases); Tauc gap 13% low and 23% (31 cases, and 1 with no value). Over amorphous materials of all sorts, they were 1% high and 2% for 50 bond lengths, and 1% high and 13% for 53 coordination numbers. No formation energy or thermal conductivity was compared.", "properties": {"density": {"bar": "met", "least_change_taken_as_resolved": "12%"}, "Young's modulus": {"bar": "missed, with an error in a change of 21% (23% among films), against a bar of 11% and 64% for predicting no change", "least_change_taken_as_resolved": "26%"}, "refractive index": {"bar": "missed, with an error in a change of 4.1% among films, against a bar of 3.5% and 19% for predicting no change", "least_change_taken_as_resolved": "7%"}, "dielectric constant κ": {"bar": "missed, with an error in a change of 37% (45% among films), against a bar of 15% and 90% for predicting no change", "least_change_taken_as_resolved": "57%"}, "Tauc gap": {"bar": "missed, with an error in a change of 23%, against a bar of 9% and 39% for predicting no change", "least_change_taken_as_resolved": "26%"}, "mean bond length": {"bar": "missed, with an error in a change of 2.7% among films, against a bar of 2% and 22% for predicting no change", "least_change_taken_as_resolved": "4%"}, "mean coordination number": {"bar": "missed, with an error in a change of 13% (15% among films), against a bar of 10% and 69% for predicting no change", "least_change_taken_as_resolved": "17%"}}}, "atoms_in_the_cell": {"Hf": 22, "Mg": 22, "N": 24, "O": 30}, "density_g_per_cm3": 7.173, "youngs_modulus_gpa": 134.215, "mean_coordination": 5.159, "mean_bond_length_angstrom": 2.1, "formation_energy_ev_per_atom": -2.418, "static_dielectric_constant": 18.994, "refractive_index": 2.229, "tauc_gap_ev": 3.558, "bulk_modulus_gpa": 114.956, "shear_modulus_gpa": 51.407, "electronic_dielectric_constant": 4.699, "hse06_gap_between_levels_at_gamma_ev": 3.492, "failures": [], "structure_from_the_learned_potential": {"cubic_cell_side_angstrom": 10.714, "positions_angstrom": {"Hf": [[0.083, 1.573, 4.195], [5.427, 2.873, 5.946], [5.985, 5.869, 8.82], [2.716, 6.65, 9.567], [5.743, 2.7, 0.768], [4.098, 3.388, 8.812], [7.489, 4.418, 3.637], [3.107, 0.72, 6.975], [8.923, 9.518, 2.589], [3.963, 8.783, 2.52], [0.727, 1.319, 10.419], [8.719, 3.479, 6.517], [9.594, 6.962, 5.201], [3.304, 1.56, 2.542], [4.402, 8.572, 6.932], [3.348, 10.385, 10.053], [8.628, 6.606, 0.697], [1.7, 9.673, 4.571], [6.228, 0.516, 8.171], [6.689, 7.525, 3.365], [1.227, 8.13, 7.336], [1.84, 4.067, 1.546]], "Mg": [[9.518, 0.056, 7.487], [9.281, 3.593, 0.97], [1.089, 10.049, 1.836], [7.689, 1.688, 2.538], [7.753, 0.793, 5.444], [2.517, 3.185, 5.013], [7.748, 8.553, 7.994], [3.28, 5.287, 6.894], [0.022, 8.895, 10.059], [0.576, 2.048, 7.462], [0.526, 4.498, 9.289], [6.233, 8.627, 10.618], [9.25, 6.081, 8.46], [5.394, 0.186, 4.104], [1.182, 7.021, 1.634], [4.617, 5.034, 3.782], [1.914, 6.577, 4.189], [8.584, 0.577, 10.35], [7.708, 3.517, 9.385], [4.74, 5.553, 0.94], [7.016, 6.057, 6.315], [10.234, 4.455, 3.407]], "N": [[2.366, 0.641, 0.933], [2.616, 4.679, 8.982], [10.168, 10.497, 0.669], [1.515, 1.239, 5.683], [7.244, 2.812, 4.992], [5.705, 4.298, 10.084], [7.465, 8.2, 1.525], [8.702, 5.281, 2.194], [4.534, 9.938, 8.363], [2.141, 1.062, 8.803], [0.518, 3.27, 0.286], [3.151, 7.177, 7.612], [2.03, 8.313, 2.888], [2.575, 9.489, 6.424], [6.386, 5.838, 4.493], [5.264, 0.824, 6.221], [8.557, 8.162, 4.027], [9.204, 4.914, 5.088], [7.727, 2.274, 0.498], [0.76, 7.674, 5.44], [3.365, 10.547, 3.631], [5.172, 4.571, 7.359], [1.576, 2.723, 3.191], [10.709, 10.389, 3.571]], "O": [[4.715, 6.821, 2.507], [5.442, 1.356, 2.325], [7.706, 10.273, 6.974], [5.402, 8.886, 4.095], [7.782, 4.891, 7.786], [8.739, 7.208, 6.916], [10.388, 9.187, 8.139], [7.682, 0.08, 3.555], [10.418, 3.796, 7.622], [2.977, 5.198, 4.971], [4.773, 6.934, 10.081], [4.331, 2.977, 4.279], [7.635, 7.112, 9.536], [0.571, 6.631, 8.821], [3.356, 2.831, 6.889], [2.586, 5.927, 0.804], [4.573, 9.422, 0.726], [9.553, 1.563, 6.023], [6.098, 7.477, 7.318], [0.98, 5.506, 2.821], [9.364, 2.684, 3.036], [7.252, 10.023, 9.522], [9.169, 4.94, 10.108], [3.651, 3.291, 1.226], [2.061, 8.745, 9.98], [4.98, 1.593, 9.744], [9.97, 1.272, 8.934], [5.907, 4.241, 2.24], [10.3, 7.633, 0.807], [7.264, 2.28, 7.837]]}}, "structure_relaxed_by_dft": {"cubic_cell_side_angstrom": 10.69, "positions_angstrom": {"Hf": [[0.039, 1.575, 4.193], [5.415, 2.887, 5.926], [5.974, 5.881, 8.801], [2.731, 6.697, 9.547], [5.719, 2.675, 0.753], [4.088, 3.396, 8.801], [7.509, 4.387, 3.606], [3.101, 0.728, 6.95], [8.883, 9.491, 2.569], [3.954, 8.762, 2.531], [0.719, 1.322, 10.41], [8.72, 3.458, 6.521], [9.588, 6.91, 5.171], [3.302, 1.577, 2.574], [4.426, 8.571, 6.831], [3.378, 10.425, 10.028], [8.603, 6.586, 0.707], [1.682, 9.67, 4.556], [6.217, 0.488, 8.163], [6.651, 7.52, 3.42], [1.238, 8.124, 7.317], [1.84, 4.071, 1.534]], "Mg": [[9.479, 0.051, 7.458], [9.249, 3.583, 0.961], [1.079, 10.021, 1.813], [7.609, 1.673, 2.557], [7.701, 0.786, 5.437], [2.498, 3.195, 5.013], [7.756, 8.516, 7.977], [3.279, 5.287, 6.881], [0.014, 8.878, 10.025], [0.582, 2.025, 7.472], [0.552, 4.513, 9.263], [6.202, 8.614, 10.609], [9.238, 6.064, 8.443], [5.371, 0.162, 4.129], [1.18, 7.008, 1.62], [4.62, 5.008, 3.751], [1.933, 6.571, 4.177], [8.566, 0.576, 10.32], [7.678, 3.519, 9.373], [4.743, 5.549, 0.928], [6.996, 6.023, 6.316], [10.262, 4.405, 3.392]], "N": [[2.348, 0.661, 0.943], [2.635, 4.704, 8.97], [10.136, 10.463, 0.658], [1.506, 1.239, 5.66], [7.225, 2.789, 4.961], [5.684, 4.287, 10.055], [7.415, 8.171, 1.545], [8.733, 5.254, 2.185], [4.53, 9.899, 8.329], [2.132, 1.092, 8.789], [0.51, 3.279, 0.281], [3.176, 7.181, 7.574], [2.023, 8.312, 2.864], [2.566, 9.478, 6.398], [6.396, 5.802, 4.485], [5.243, 0.827, 6.205], [8.552, 8.124, 4.005], [9.226, 4.848, 5.08], [7.705, 2.258, 0.496], [0.758, 7.669, 5.416], [3.375, 10.519, 3.626], [5.17, 4.585, 7.334], [1.549, 2.758, 3.193], [10.67, 10.386, 3.542]], "O": [[4.722, 6.809, 2.513], [5.431, 1.35, 2.328], [7.669, 10.227, 6.952], [5.321, 8.811, 4.255], [7.774, 4.869, 7.764], [8.727, 7.165, 6.88], [10.342, 9.157, 8.105], [7.605, 0.042, 3.549], [10.427, 3.78, 7.603], [2.992, 5.192, 4.961], [4.779, 6.948, 10.077], [4.301, 2.955, 4.25], [7.627, 7.092, 9.515], [0.584, 6.627, 8.807], [3.361, 2.837, 6.866], [2.591, 5.926, 0.79], [4.557, 9.429, 0.744], [9.517, 1.531, 6.009], [6.096, 7.47, 7.302], [0.993, 5.513, 2.817], [9.304, 2.66, 3.023], [7.249, 9.989, 9.506], [9.127, 4.925, 10.083], [3.65, 3.291, 1.223], [2.059, 8.747, 9.931], [4.935, 1.552, 9.735], [9.937, 1.262, 8.904], [5.926, 4.219, 2.226], [10.267, 7.623, 0.808], [7.215, 2.272, 7.822]]}}, "run_times": ["melt and quench on the learned potential PET-MAD-S 1.6 (with VASP's single points, to correct its pressure), 6 runs (98 to 102 atoms): 5,808 to 10,909 s each on 4 vCPUs (AMD EPYC).", "r²SCAN+rVV10 relaxation in VASP, 6 runs (98 to 102 atoms): 221 to 1,416 s each on 16 vCPUs (AMD EPYC, Intel Xeon).", "r²SCAN response to a field in VASP, 4 runs (98 to 102 atoms): 922 to 1,406 s each on 16 vCPUs (AMD EPYC, Intel Xeon).", "r²SCAN+rVV10 force constants in VASP, 4 runs (98 to 102 atoms): 556 to 882 s each on 16 vCPUs (AMD EPYC).", "r²SCAN+rVV10 elastic constants in VASP, 6 runs (98 to 102 atoms): 860 to 1,191 s each on 16 vCPUs (AMD EPYC, Intel Xeon).", "HSE06 levels in VASP, 4 runs (98 to 102 atoms): 140 to 197 s each on 16 vCPUs (AMD EPYC, Intel Xeon).", "r²SCAN optical spectrum in VASP, 4 runs (98 to 102 atoms): 536 to 744 s each on 16 vCPUs (AMD EPYC, Intel Xeon)."]}